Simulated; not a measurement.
{"formula": "MgSe", "space_group": "F-43m", "property": "large polarons", "method": {"name": "r²SCAN+rVV10, by Fröhlich's model and Feynman's solution of it, from the band masses, the Born charges and the vibrations at Γ, with the response to a field in r²SCAN", "program": "dft", "known_error": "In our tests on six simple semiconductors and halides, the electrons' coupling lay within 20% of the value that follows from measurements in five (listed by Devreese, arXiv:cond-mat/0004497) and was half of it in CuCl (whose measured phonon we took from memory), and holes, edges of d or f bands and compounds of Pb, Bi or Po weren't tested."}, "notes": ["Spin–orbit coupling is left out. Where the edge is made of the p, d or f levels of Se, it can change a mass severalfold, and the other values change with the mass.", "Masses are in electron masses, at the polar phonons' energy from each band edge, and α is the Fröhlich coupling. The model leaves out short-range forces, which can trap a carrier whatever its α.", "The remaining notes are on the crystal's structure and ground state.", "The gap in r²SCAN+rVV10 is typically 20 to 30% too narrow, by our tests."], "values": {"electron_frohlich_coupling": 0.697, "electron_polaron_binding_meV": 30, "electron_polaron_mass_m_e": 0.24, "hole_frohlich_coupling": 1.82, "hole_polaron_binding_meV": 80, "hole_polaron_mass_m_e": 2.1, "mean_longitudinal_polar_phonon_meV": 43}, "structure": {"cell": {"a": 5.929}, "sites": [["Mg", "4a", 0, 0, 0], ["Se", "4c", 0.25, 0.25, 0.25]], "relaxed_in": "r²SCAN+rVV10", "starting_structure": "a calculated one from the Open Quantum Materials Database"}, "ground_state": {"method": "r²SCAN+rVV10", "program": "dft", "energy_above_hull_meV_per_atom": 24, "magnetic_order": "none"}, "notes_on_the_results": {"notes": ["ε∞ is 4.24 and ε₀ is 6.61, and 1/ε∞ − 1/ε₀, as a mean over directions, is 0.0845. The longitudinal polar modes that screen most lie at about 43 meV.", "Electrons, at Γ: the conductivity mass is 0.21, and α uses ⟨√m⟩² = 0.21. Summed over the polar modes, α is 0.70, and with a mean phonon of 43 meV the length √(ħ/2mω) is 20.4 Å. The polaron is bound by 30.1 meV, and its mass is 0.24.", "Holes, at Γ: the conductivity mass is 1.4, and α uses ⟨√m⟩² = 1.5, over 3 bands. Summed over the polar modes, α is 1.82, and with a mean phonon of 43 meV the length √(ħ/2mω) is 7.8 Å. The polaron is bound by 79.8 meV, and its mass is 2.1. With the band's anisotropy, the coupling is taken to add to the polaron's mass as α = 2.07 would in a round band. The bands' mixing, which is left out, would make the polaron heavier. By direction and band, the masses run from about 0.22 to 7.8 or more, so one mass stands for them only roughly.", "The remaining notes are on the crystal's structure and ground state.", "The crystal lies 24 meV per atom above another structure of this formula, a measured one (COD 9008673) in space group Fm-3m."]}, "run_times": {"this_property": ["r²SCAN+rVV10 finite-difference Γ-point phonons with their ground state (2 atoms, 6×6×6 k-mesh): 11 s on 4 vCPUs (AMD EPYC).", "r²SCAN DFPT permittivity and Born charges with their ground state (2 atoms, 6×6×6 k-mesh, 6×6×6 k-mesh for the field's response in a reduced basis): 12 s on 4 vCPUs (AMD EPYC).", "r²SCAN+rVV10 single point with band energies (2 atoms, 6×6×6 k-mesh, bands at 49 k-points): 2 s on 4 vCPUs (AMD EPYC).", "Together these used 1.7 vCPU-minutes."]}}